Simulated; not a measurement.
{"formula": "Hf2ON2", "space_group": "I4/mmm", "property": "point defect", "of": {"defect": "Fe on Hf's site"}, "method": {"name": "HSE06 supercell at one k-point, with the atoms held where r²SCAN left them after a search in PBEsol, and corrected for its size", "program": "VASP 6.6.1, with our DFT code for the band gap and the permittivities, and pydefect 0.10.1 for the correction", "known_error": "Twelve levels of V to Ni in five semiconductors, none an oxide or halide, lay 0.2 eV too near the valence band on average and up to 0.75."}, "notes": ["Charges from +4 to −4 were calculated, in a supercell of 60 atoms whose images lie 10.9 Å apart. There, at one mean-value k-point, away from Γ, VASP relaxed 42 defect structures with PBEsol, and then, with r²SCAN, the best at each charge that the defect held. A relaxation stops, often at its first step in the second functional, once it is predicted to gain under 4 meV more in the first or 8 meV in the second, and that gain is counted. One that runs out of steps may have up to 50 meV left. The size correction (after Kumagai and Oba) uses a static permittivity of 6.4 to 15.0 by axis.", "VASP then ran HSE06 on three of the defect's structures and on the perfect cell, with the atoms held. Those are the states that were stable in r²SCAN or might become so, and the hybrid hasn't tested any other charge. The valence-band top is the perfect cell's highest level, moved by r²SCAN's step from its k-point to the true top, and the gap of 3.0 eV is HSE06's by our DFT code. These values leave out spin–orbit coupling, which hardly changes the ground state's gap.", "Where Fe has a partly filled d or f shell, its levels are less sure, since its structures and spins are r²SCAN's, and a hybrid too can misplace such a shell.", "Only the nearest neighbours are listed, so longer bonds may be left out.", "The remaining notes are on the crystal's structure and ground state.", "The gap in r²SCAN is typically 20 to 30% too narrow, by our tests."], "caution": "Some of these results are doubtful; see the notes after them.", "structure": {"cell": {"a": 3.991, "c": 10.852}, "sites": [["Hf", "4e", 0, 0, 0.179], ["O", "2a", 0, 0, 0], ["N", "4d", 0, 0.5, 0.25]], "relaxed_in": "r²SCAN", "starting_structure": "a calculated one from the Open Quantum Materials Database"}, "values": {"host_band_gap_eV": 3.02, "stable_charges": [0, -1, -2], "transition_levels": [{"charges": "0/-1", "above_valence_band_eV": 0.86, "below_conduction_band_eV": 2.17}, {"charges": "-1/-2", "above_valence_band_eV": 2.61, "below_conduction_band_eV": 0.41}]}, "ground_state": {"method": "r²SCAN", "program": "our DFT code", "energy_above_hull_meV_per_atom": 46, "magnetic_order": "none"}, "notes_on_the_results": {"notes": ["As the Fermi level rises through the gap, the defect's charge goes from 0 to −1, then −2. (0/−1) lies 0.86 eV above the valence-band top and 2.17 eV below the conduction-band bottom. (−1/−2) lies 2.61 eV above the valence-band top and 0.41 eV below the conduction-band bottom. No positive state was found to be stable in the gap.", "Counting from the valence-band top, the study from r²SCAN's energies, in the same gap, has (0/−1) at 1.30 eV; (−1/−2) at 2.77 eV.", "At a charge of −2, with four unpaired electrons and 93% of the atoms' spin on one Fe, it has 1 O at 1.92 Å and 4 N at 2.21 Å, where Hf had 1 O at 1.94 Å and 4 N at 2.14 Å. At a charge of −1, with five unpaired electrons and 85% of the atoms' spin on one Fe, it has 1 O at 1.88 Å and 4 N at 2.13 Å, where Hf had 1 O at 1.94 Å and 4 N at 2.14 Å. At a charge of 0, with four unpaired electrons and 90% of the atoms' spin on one Fe, it has 1 O at 1.92 Å and 4 N at 2.01 Å, where Hf had 1 O at 1.94 Å and 4 N at 2.14 Å.", "At a charge of −2, HSE06 leaves a force of 0.7 eV/Å, net of any in the perfect cell, on an atom, so that state might gain up to some tenths of an eV by relaxing.", "HSE06 often makes so wide a gap too narrow, by a few tenths of an eV or, in the widest, by over 2 eV, so levels may lie further from one edge or both than is given, and one just inside the true gap may be missed.", "The remaining notes are on the crystal's structure and ground state.", "The crystal's relaxation began in space group C2/m with 5 atoms in the primitive cell, and ended within 0.03 Å of the higher symmetry of space group I4/mmm.", "The crystal lies 46 meV per atom above another structure of this formula, one from the Materials Project in space group P1."]}, "run_times": {"this_property": ["Our DFT code, r²SCAN single point, 2 runs (5 atoms): 4 s (128 k-points) and 6 s (512 k-points) on 4 vCPUs (AMD EPYC).", "Our DFT code, HSE06 single point with band energies (5 atoms, 128 k-points, bands at 5 k-points): 42 s on 16 vCPUs (AMD EPYC).", "Our DFT code, r²SCAN single point with band energies (5 atoms, 243 k-points, bands at 4 k-points): 5 s on 4 vCPUs (AMD EPYC).", "Our DFT code, r²SCAN DFPT Γ-point phonons, permittivity and Born charges with their ground state (5 atoms, 192 k-points, 768-point k-mesh for the field's response in a reduced basis, 2,160-point k-mesh for the sum of the electric susceptibility): 2.3 min on 16 vCPUs (AMD EPYC).", "pydefect, finite-size charge corrections, 46 runs: 2 to 4 s each on 4 vCPUs, summing to 1.7 min.", "Its runs, timed or not, include those on the perfect crystal, and the semilocal search for the defect's structures."]}}